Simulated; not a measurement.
{"formula": "MoFe4Al3", "space_group": "P4/mmm", "property": "altermagnetism and spin splitting", "method": {"name": "r²SCAN", "program": "dft", "known_error": "Its classing of a given order agreed with a second analysis for all 137 antiferromagnets in our tests, so it is as sure as the calculated order and structure."}, "notes": ["The remaining notes are on the crystal's structure and ground state.", "r²SCAN puts the magnetic metals Cr, Fe and Co too low in energy beside many of their compounds, so one that has been made can seem unstable, most of all where that element is among its competing phases.", "r²SCAN can give a metal moments that are too large, or that the real one lacks, and can choose the wrong order."], "caution": "The crystal's structure or ground state is in some doubt; see the notes after the results.", "values": {"is_altermagnet": false, "largest_spin_moment_within_a_sphere_μB": 2.29, "best_other_order_less_best_altermagnet_meV_per_magnetic_atom": -51}, "structure": {"cell": {"a": 4.247, "c": 5.689}, "sites": [["Mo", "1a", 0, 0, 0], ["Fe", "4i", 0, 0.5, 0.2553], ["Al", "1b", 0, 0, 0.5], ["Al", "1c", 0.5, 0.5, 0], ["Al", "1d", 0.5, 0.5, 0.5]], "relaxed_in": "r²SCAN", "starting_structure": "a calculated one from the Alexandria database"}, "ground_state": {"method": "r²SCAN", "program": "dft", "energy_above_hull_meV_per_atom": 105, "magnetic_order": "antiferromagnetic"}, "notes_on_the_results": {"notes": ["In the calculated order, spins are parallel out to 2.91 Å, and opposed in half of the Fe–Fe pairs at 3.00 Å and in half at 4.10 Å. The real crystal's pattern can be another.", "It isn't an altermagnet, since a translation takes one spin's atoms to the other's, which makes the two spins' bands the same at every k-point. Of the orders that were searched, the best altermagnet lies 51 meV per Fe higher. That compares the best order of each sort on the structure and k-points of the search's rougher runs, and so leaves out what each gains by relaxing.", "The remaining notes are on the crystal's structure and ground state.", "In its magnetic order, a distortion strains the crystal by up to 0.9%, which is averaged out in the structure that is given."]}}